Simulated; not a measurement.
{"formula": "NiPt", "space_group": "I4/mmm", "property": "band gap", "method": {"name": "HSE06, without phonons or spin–orbit coupling", "program": "dft", "known_error": "In our tests HSE06 closed several narrow gaps, of up to 0.3 eV, and an optical one of 0.75 eV. A zero can also be false where the real crystal has a lower symmetry."}, "notes": ["The remaining notes are on the crystal's structure and ground state.", "r²SCAN can give a metal moments that are too large, or that the real one lacks, and can choose the wrong order."], "caution": "The crystal's structure or ground state is in some doubt; see the notes after the results.", "values": {"band_gap_eV": 0.0}, "measured": ["Measured on Pt0.5Ni0.5 (alloy, disordered fcc, Fm-3m): band gap 0 eV (a metal, no gap)."], "structure": {"cell": {"a": 3.774, "c": 14.761}, "sites": [["Ni", "4d", 0, 0.5, 0.25], ["Ni", "4e", 0, 0, 0.1337], ["Pt", "4c", 0, 0.5, 0], ["Pt", "4e", 0, 0, 0.3639]], "relaxed_in": "r²SCAN", "starting_structure": "a calculated one from the Alexandria database"}, "ground_state": {"method": "r²SCAN", "program": "dft", "energy_above_hull_meV_per_atom": 51, "band_gap_eV": 0.0, "band_gap_with_spin_orbit_eV": 0.0, "magnetic_order": "ferromagnetic"}, "notes_on_the_results": {"notes": ["Neither spin has a gap at the Fermi level in HSE06.", "The remaining notes are on the crystal's structure and ground state.", "The crystal lies 51 meV per atom above another structure of this formula, one from the Materials Project in space group P4/mmm."]}, "run_times": {"this_property": ["HSE06 single point with band energies (8 atoms, 147 k-points, bands at 13 k-points, spin-polarised): 6.0 min on 16 vCPUs (AMD EPYC).", "HSE06 single point (8 atoms, 147 k-points, spin-polarised): 71 s on 16 vCPUs (AMD EPYC).", "Together these used 1.9 vCPU-hours."]}}